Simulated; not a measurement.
{"step": "Ru(acac)2(CO)2* → Ru(CH3C(O)CC(CH3)O)(acac)(CO)2* + H*", "covered_by": "CH3CH(CH2)CH3*, 3 in the cell, or 1.9 a nm²", "abbreviations": {"CH3CH(CH2)CH3": "isobutyl, C4H9", "acac": "acetylacetonate, C5H7O2"}, "face": "RuAl(100)", "about": "Part of a network of reactions for the thermal atomic layer deposition of RuAl on itself. The slab was cut from the crystal at rev-vdW-DF2's lattice (a = 2.993 Å), and is 8.8 Å thick, with its lowest 57% of atoms held and Al outermost. In rev-vdW-DF2 it had the lowest surface energy of 8 endings of 5 low-index faces that aren't polar, each in its smallest cell, at chemical potentials midway between those of the film's equilibria with its two neighbouring solids. In rev-vdW-DF2's tests of this slab with Cl, CO and an adatom, a finer k-mesh than the energies' moved an energy of adsorption by up to 0.02 eV (0.9%), a wider cell (where the site was the same) by 0.02 eV (0.9%), and more held layers by 0.02 eV (1.2%), where the percentages are of those energies' mean size.", "method": "Plane-wave PAW DFT in our DFT code. rev-vdW-DF2 made the structures and vibrations, from starts that learned potentials proposed, and r²SCAN+rVV10, optB88-vdW and RPBE are single points on those structures. optB88-vdW is close kin to rev-vdW-DF2, so their agreement shows little. RPBE has no dispersion, so it binds large fragments too weakly, to the slab and to each other. A star marks what is adsorbed. Energies are electronic, with no zero-point energy unless they say so. PET-MAD ran with D3 dispersion. The slab is Al72Ru54, with its lowest 72 atoms held, in a cell of 1.61 nm² by 27.5 Å, with a dipole correction. Its k-mesh is 2×2 shifted for structures and 3×3 for energies, which are extrapolated from a Gaussian smearing of 0.2 eV. Each energy had a search for lower electronic states. rev-vdW-DF2's also tested for a magnet, and the other methods have spin only where it found one. In a bond or a structure the slab's atoms are marked (s) and the layer's (l), and z is from the slab's highest atom under the layer alone. Atoms count as bonded within 1.22 times the sum of their covalent radii plus 0.1 Å, and hollows of different stacking aren't told apart. Wavenumbers are with the slab held still, so by the reduced mass the stretch of a bond to one of its atoms is too low, by up to about half where that atom is much the lighter. The layer is held still too, so the stretch of a heavy atom's bond to one of its light atoms can be several times too low. The layer's copies are spectators, and whatever the equation names is added to them. Every structure has that same count, which stay whole on the slab but are arranged anew, and its energy is taken against the layer alone, as its own search arranged it, which needn't be the lowest way. What is added can squeeze the spectators into the rest of a small cell, which can cost more than on a wide face at this coverage. Only a metal atom that is added, bare or in a complex, may bond to spectators, and not if one of its ligands is their like. Any other bond to one counts as another species, and so as another step. Whether such a layer would form, or last at a process's temperature, isn't tested here. Each reactant and product is at its lowest found, in a cell of its own with the whole layer. But Ru(acac)2(CO)2* was sought by landing the free molecule, so a lower form may lie behind a barrier. A path may pass through such a form, and the values still count from the given one.", "the_layer_alone_in_rev-vdW-DF2": {"copies_by_their_bonds": {"C to 1 Al": 3}}, "search": "The learned potential PET-MAD began 18 scans and 40 guesses with the bonds half made, tried tops in 64 further arrangements of the spectators, and refined the lowest. A further search put DFT's top on the clean face among the spectators. DFT tried only the lowest few paths, and a lower one may exist. Moves between sites, of the spectators too, are taken to be faster than the step.", "known_errors": ["Against 15 barriers of small molecules on Ru, Rh, Ir and NiAl, derived from measurements (three are those of functionals that match molecular beams, one of them RPBE), the mean absolute error was 0.41 eV (46% of the mean size) in rev-vdW-DF2, 0.50 (55%) in r²SCAN+rVV10, 0.35 (39%) in optB88-vdW and 0.16 (18%) in RPBE. On average rev-vdW-DF2 put the 7 from the gas 0.56 eV (77%) too low, the 5 splittings on the surface 0.29 eV (31%) too low and the 3 recombinations 0.28 eV (22%) too high. In rev-vdW-DF2, 29 differences between them of over 0.2 eV (0.87 on average) were 58% off, and 86% had the right sign. So rev-vdW-DF2 missed our pass mark (0.2 eV and 25%, with differences under 50% off and 85% right in sign). RPBE met it. Trends between faces are barely tested. No measured case had a halogen, a precursor or a large ligand, or was on Mo or a silicide.", "In all 26 whole reactions that were checked against tabulated enthalpies (of metal halides, carbonyls and RuO₄), all four methods put the way from the gaseous precursor to the film too far uphill, by a mean 1.6 to 1.9 eV a molecule (47% to 57% of the mean size). Their spread doesn't show this error, and how it's shared among the steps is unknown.", "That check is of clean faces. Among spectators only two values were checked, water's binding among O on Ru and CO's barrier to burning among O on Rh (with 0.44 of a layer, against the measured 0.5), and the mean absolute error was 0.18 eV (20% of the mean size) in rev-vdW-DF2, 0.33 (37%) in r²SCAN+rVV10, 0.18 (21%) in optB88-vdW and 0.27 (30%) in RPBE. These are too few for a pass.", "A lower arrangement may exist. A fragment that is no step's reactant has seldom had such a start.", "Of 161 random states and tops on covered faces, a search twice as long from another seed found one lower by over 0.1 eV for 29 (18%), by 1.12 eV at most, and only a higher one for 25. It found one for 1 of the 2 that had none.", "In 14 random cases with no spin in the narrower cells, VASP's r²SCAN+rVV10 gave the saddles' heights over their two ends within 0.008 eV of this program's on average (1.0% of their mean size), and 0.04 eV at worst."], "outcome": "The top is a saddle that was converged on DFT's forces, with a negative curvature along its mode. DFT relaxations from its two sides gave the structures before and after it. Those could stop at 0.05 eV/Å, so either may be a shelf and no true minimum.", "top_above_the_reactants_eV": {"covered": {"rev-vdW-DF2": 1.05, "r²SCAN+rVV10": 1.21, "optB88-vdW": 1.27, "RPBE": 0.95, "range": "0.32 eV, 29% of their mean size (0.22 eV without RPBE)"}, "clean": {"rev-vdW-DF2": 1.28, "r²SCAN+rVV10": 1.38, "optB88-vdW": 1.5, "RPBE": 1.65}}, "top_above_the_free_molecule_eV": {"covered": {"rev-vdW-DF2": -3.34, "r²SCAN+rVV10": -3.21, "optB88-vdW": -3.63, "RPBE": -0.01, "range": "3.62 eV, 142% of their mean size (0.42 eV without RPBE)", "signs": "too near zero to tell"}, "clean": {"rev-vdW-DF2": -3.23, "r²SCAN+rVV10": -3.08, "optB88-vdW": -3.36, "RPBE": -0.55}}, "rise_of_the_top_from_the_clean_face_eV": {"rev-vdW-DF2": -0.11, "r²SCAN+rVV10": -0.13, "optB88-vdW": -0.27, "RPBE": 0.54, "range": "0.81 eV, 309% of their mean size (0.16 eV without RPBE)", "signs": "differ, but only by RPBE's"}, "rates": {"about": "By transition-state theory, at kT/h over the highest in free energy of the top and the two sides, with no tunnelling, diffusion or count of equivalent paths. Where two fragments meet, a constant is per site, and is to be multiplied by both coverages. The adsorbate's atoms vibrate harmonically on a rigid slab, with imaginary modes and those under 50 cm⁻¹ raised to that, which understates the entropy of what is loosely bound. They leave out the layer's own vibrations and the entropy of its arrangements. The products apart have no energy here, so no rise to them is counted.", "°C": [200, 300, 400], "forward": {"rev-vdW-DF2_zero_point_change_to_the_top_eV": -0.18, "rev-vdW-DF2_prefactor_over_the_top_at_300_°C_per_s": "1.9e+12", "log10_rate_constant_per_s": {"rev-vdW-DF2": [2.9, 4.6, 5.8], "r²SCAN+rVV10": [1.2, 3.2, 4.6], "optB88-vdW": [0.6, 2.7, 4.2], "RPBE": [4.0, 5.5, 6.6], "range": [3.4, 2.8, 2.4], "range_without_RPBE": [2.3, 1.9, 1.6]}}, "from_the_gas": {"about": "Of an ideal gas that is trapped at every collision, and then either leaves or takes this step, on 15 sites a nm². It assumes a free way to where the path begins, which may be a ready hole in the layer, so the real chance may be orders of magnitude lower.", "collisions_per_site_and_s_at_10_Pa": [4300.0, 3900.0, 3600.0], "log10_chance_per_collision_if_the_way_in_is_free": {"rev-vdW-DF2": [0.0, 0.0, 0.0], "r²SCAN+rVV10": [0.0, 0.0, 0.0], "optB88-vdW": [0.0, 0.0, 0.0], "RPBE": [-7.5, -7.8, -8.0], "range": [7.5, 7.8, 8.0], "range_without_RPBE": [0.0, 0.0, 0.0]}}}, "in_rev-vdW-DF2": {"apart": {"Ru(acac)2(CO)2*": "O to 1 Al (×5); C to 1 Al"}, "along_the_path": {"before": {"eV_against_the_top_on_the_structures_mesh": -0.85, "parting_C8–H9_Å": 1.1, "bonded": "Ru to 1 Al; O to 1 Al (×5)"}, "top": {"eV_against_the_top_on_the_structures_mesh": 0.0, "parting_C8–H9_Å": 1.57, "bonded": "Ru to 1 Al; O to 1 Al (×5); C to 1 Al; H to 1 Al and 1 Ru"}, "after": {"eV_against_the_top_on_the_structures_mesh": -0.41, "parting_C8–H9_Å": 2.35, "bonded": "Ru to 1 Al; O to 1 Al (×5); C to 1 Al; H to 1 Ru"}}, "at_the_top": {"bonds_to_the_slab_Å": {"Ru1–Al(s)": [2.93], "O7–Al(s)": [1.85], "C8–Al(s)": [2.29], "H9–Ru(s)": [1.91], "H9–Al(s)": [1.95], "O15–Al(s)": [1.8], "O21–Al(s)": [1.87], "O29–Al(s)": [1.83], "O33–Al(s)": [2.03]}, "own_bonds_Å": {"C2–C6": 1.5, "C6–O7": 1.29, "Ru1–C8": 2.22, "C6–C8": 1.43, "Ru1–C10": 2.33, "C8–C10": 1.46, "C10–C11": 1.51, "C10–O15": 1.34, "C16–C20": 1.5, "C20–O21": 1.32, "Ru1–C22": 2.3, "C20–C22": 1.41, "Ru1–C24": 2.19, "C22–C24": 1.46, "C24–C25": 1.51, "C24–O29": 1.38, "Ru1–C30": 1.89, "C30–O31": 1.17, "Ru1–C32": 1.82, "C32–O33": 1.21}, "bader_charge_e": -3.79, "bader_charges_e": {"Ru1": 0.53, "C2": 0.01, "C6": 0.74, "O7": -1.31, "C8": -0.56, "C10": 0.59, "C11": 0.04, "O15": -1.34, "C16": 0.03, "C20": 0.66, "O21": -1.33, "C22": -0.21, "C24": 0.48, "C25": 0.05, "O29": -1.33, "C30": 0.83, "O31": -1.13, "C32": 0.7, "O33": -1.31}, "work_function_eV": {"the_layer_alone": 3.76, "with_it": 4.09}, "wavenumbers_cm-1": "1084i 52 57 84 86 92 105 109 113 138 146 155 163 168 176 191 194 209 211 220 232 245 260 262 265 272 276 302 331 344 364 383 396 440 444 458 470 486 514 524 542 548 572 585 593 609 613 625 764 776 875 900 914 969 976 993 993 994 1001 1004 1016 1020 1062 1112 1210 1222 1257 1279 1307 1328 1340 1349 1358 1368 1389 1403 1405 1416 1419 1420 1428 1438 1442 1488 1658 1906 2848 2933 2942 2944 2946 2994 2997 3006 3007 3045 3064 3077 3090", "to_the_nearest_spectators_Å": ["H13–H(l) 2.26", "O7–H(l) 2.38", "H26–H(l) 2.49"], "structure_Å": "Ru1 0.00 0.00 2.65; C2 -1.69 2.94 3.81; H3 -0.87 3.68 3.75; H4 -2.57 3.49 4.18; H5 -1.39 2.15 4.49; C6 -1.95 2.47 2.41; O7 -2.38 3.39 1.62; C8 -1.72 1.16 1.87; H9 -2.36 1.17 0.43; C10 -2.32 -0.05 2.45; C11 -3.08 -0.09 3.75; H12 -2.99 -1.10 4.17; H13 -4.15 0.07 3.53; H14 -2.75 0.63 4.49; O15 -2.78 -0.98 1.61; C16 2.05 2.77 4.08; H17 2.08 1.93 4.79; H18 3.01 3.32 4.15; H19 1.26 3.47 4.38; C20 1.87 2.33 2.67; O21 1.69 3.31 1.80; C22 2.00 1.03 2.16; H23 1.97 1.08 1.06; C24 2.16 -0.36 2.59; C25 2.86 -0.80 3.85; H26 2.50 -1.80 4.14; H27 3.94 -0.88 3.65; H28 2.71 -0.12 4.69; O29 2.47 -1.19 1.52; C30 -0.01 0.08 4.54; O31 -0.05 -0.07 5.70; C32 -0.22 -1.73 2.13; O33 -0.37 -2.88 1.81; Al(s) -0.47 1.05 -0.04; Al(s) -2.59 3.31 -0.22; Ru(s) -2.57 1.10 -1.47; Al(s) -2.61 -1.09 -0.18; Al(s) 1.66 3.26 -0.07; Al(s) 1.73 -1.03 -0.14; Al(s) -0.46 -3.13 -0.20; H(l) -6.40 0.35 3.63; H(l) -2.45 5.56 2.61; H(l) 4.00 -3.74 4.60"}}, "doubts": ["The barrier to getting through the layer from the gas has no estimate here, and may be what limits this step."], "run_times": ["a search for a fragment's layers with the learned potential PET-MAD (269 atoms): 10,760 s on 16 vCPUs (AMD EPYC).", "anneals by molecular dynamics, and relaxations with a learned potential, and not DFT (165 atoms): 103 s on one shared H100.", "relaxations with a learned potential, and not DFT (165 atoms): 2 s on one shared H100.", "rev-vdW-DF2 relaxation of a slab in our DFT code, 4 runs (165 atoms): 365 to 1,271 s each on 16 vCPUs (AMD EPYC, Intel Xeon).", "rev-vdW-DF2 single point on a slab in our DFT code, with a search for lower electronic states, 3 runs (165 to 198 atoms): 56 to 373 s each on 16 vCPUs (AMD EPYC, Intel Xeon).", "a search for a fragment's poses with the learned potential PET-MAD (159 atoms): 1,944 s on 16 vCPUs (AMD EPYC).", "a search for a step's saddles with the learned potential PET-MAD, 3 runs (159 to 198 atoms): 1,280 to 5,600 s each on 16 vCPUs (AMD EPYC, Intel Xeon).", "a search for a fragment's poses among spectators with the learned potential PET-MAD (198 atoms): 3,888 s on 16 vCPUs (Intel Xeon).", "rev-vdW-DF2 search for a saddle and its ends in our DFT code, with the learned potential PET-MAD choosing the steps, 3 runs (198 atoms): 1,217 to 3,536 s each on 16 vCPUs (AMD EPYC, Intel Xeon).", "r²SCAN+rVV10 single point on a slab in our DFT code, with a search for lower electronic states, 2 runs (165 to 198 atoms): 255 to 459 s each on 16 vCPUs (AMD EPYC, Intel Xeon).", "optB88-vdW single point on a slab in our DFT code, with a search for lower electronic states, 2 runs (165 to 198 atoms): 86 to 126 s each on 16 vCPUs (AMD EPYC).", "RPBE single point on a slab in our DFT code, with a search for lower electronic states, 2 runs (165 to 198 atoms): 69 to 102 s each on 16 vCPUs (AMD EPYC, Intel Xeon).", "rev-vdW-DF2 force constants of an adsorbate by finite differences in our DFT code, 6 runs (198 atoms): 987 to 2,417 s each on 16 vCPUs (AMD EPYC, Intel Xeon)."]}